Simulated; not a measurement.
{"formula": "La5AgIn4", "space_group": "P4/mmm", "property": "Bader charges", "method": {"name": "r²SCAN, with Bader's analysis of the density", "program": "our DFT code", "known_error": "In our tests on over 100 crystals, our DFT code's and VASP's mean charges of an element differed by 0.01 e in the median, and by about 0.3 e at most, in perchlorates, where our DFT code's match a calculation with all the electrons."}, "notes": ["A Bader charge is not an oxidation state: in a salt it's usually smaller, and in an alloy it also counts how the atoms share the space.", "Our own script averages the atoms' charges, and gives any maximum of the density on a bond between two like atoms of a non-metal or metalloid to those atoms.", "Electrons between the atoms, as in an electride, count as an atom's unless the density has a maximum there."], "caution": "The crystal's structure or ground state is in some doubt; see the notes after the results.", "structure": {"cell": {"a": 3.754, "c": 21.474}, "sites": [["La", "1a", 0, 0, 0], ["La", "2g", 0, 0, 0.2044], ["La", "2g", 0, 0, 0.4074], ["Ag", "1d", 0.5, 0.5, 0.5], ["In", "2h", 0.5, 0.5, 0.1027], ["In", "2h", 0.5, 0.5, 0.3085]], "relaxed_in": "r²SCAN", "starting_structure": "a calculated one from the Alexandria database"}, "values": {"mean_charges_e": {"La": 1.19, "Ag": -1.19, "In": -1.19}, "mean_basin_volumes_Å3": {"La": 26.1, "Ag": 30.1, "In": 35.5}}, "ground_state": {"method": "r²SCAN", "program": "our DFT code", "energy_above_hull_meV_per_atom": 20, "magnetic_order": "ferrimagnetic", "kind_of_order_is_decided_in_this_method": false}, "notes_on_the_results": {"notes": ["The remaining notes are on the crystal's structure and ground state.", "The magnetic order is undecided, since the lowest states are too close to rank with confidence. DFT often gives a metal weak moments that the real one lacks, so this one's may not be real."]}, "run_times": {"this_property": ["Our DFT code, r²SCAN single point with Bader charges (10 atoms, 507 k-points, spin-polarised): 37 s on 16 vCPUs (AMD EPYC)."]}}